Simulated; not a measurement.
{"formula": "BaFeCr2O8", "space_group": "C2/m", "property": "magnetic ground state among collinear orders", "method": {"name": "r²SCAN+U (U = 2.5 eV on Fe and 1 eV on Cr)", "program": "dft", "known_error": "On oxides and halides with a U in our tests, it told rightly whether a magnet has a net moment or is an antiferromagnet in 158 of 184, missed measured ordered moments by 0.3 μB on average, and gave an order to 10 of 11 that really have none. Its competing phases and elements may have used one too. Put on one zero, their energies agreed within 0.13 meV per atom in nine of ten, but about one magnetic run in fifty ended in another state."}, "notes": ["The moments are spins alone, and a site's is that within a sphere whose radius is about 0.4 of its atom's shortest bond.", "A label such as O1 counts that element's sites, in the structure's order.", "In our tests on oxides, the gap in r²SCAN with a U missed measured ones by 0.5 eV on average, and was about as often too wide as too narrow."], "caution": "Some of these results are doubtful; see the notes after them.", "structure": {"cell": {"a": 8.575, "b": 5.506, "c": 7.751, "beta": 95.17}, "sites": [["Ba", "2a", 0, 0, 0], ["Fe", "2c", 0, 0, 0.5], ["Cr", "4i", 0.3758, 0, 0.7149], ["O", "4i", 0.2342, 0, 0.5627], ["O", "4i", 0.3127, 0, 0.9083], ["O", "8j", 0.0163, 0.2515, 0.3033]], "relaxed_in": "r²SCAN+U (U = 2.5 eV on Fe and 1 eV on Cr)", "starting_structure": "a calculated one, made by putting other elements into a structure from the Materials Project or the Crystallography Open Database and relaxing it with the learned potential PET-OMat"}, "values": {"magnetic_order": "ferromagnetic", "kind_of_order_is_decided_in_this_method": false, "net_moment_μB_per_formula_unit": 4.0, "magnetisation_T": 0.26, "site_moments_μB": {"Fe": 3.5, "O1": 0.05}, "list_of_orders": [{"order": "spins opposed in none of the Fe–Fe pairs at 5.10 Å and all at 7.75 Å", "energy_meV_per_magnetic_atom": 0.0}, {"order": "parallel spins", "energy_meV_per_magnetic_atom": 0}, {"order": "spins opposed in half of the Fe–Fe pairs at 5.10 Å and all at 7.75 Å", "energy_meV_per_magnetic_atom": 5.1}, {"order": "spins opposed in half of the Fe–Fe pairs at 5.10 Å and half at 7.75 Å", "energy_meV_per_magnetic_atom": 5.1}, {"order": "spins opposed in all of the Fe–Fe pairs at 5.10 Å and none at 7.75 Å", "energy_meV_per_magnetic_atom": 14.3}]}, "ground_state": {"method": "r²SCAN+U", "program": "dft", "energy_above_hull_meV_per_atom": 56}, "notes_on_the_results": {"notes": ["By their coarse meshes of k-points, the list's energies can be several meV off.", "The magnetic order is undecided, since the lowest states are too close to rank with confidence. One of them has opposed spins and no net moment, and the values are for another.", "This is the lowest state found from eight collinear starts. The list's distances and energies, per Fe, are from rougher runs with fewer k-points, on the structure relaxed from parallel spins. With the full k-points, and relaxed only where that promised a gain, the best other state lies within 0.1 meV per Fe of it. The gap depends on the order: in r²SCAN+U and on the same k-points, another state, with opposed spins and no net moment, has a gap that is 0.05 eV wider. The list leaves out further states, from +5.1 up.", "The electrons with a U may settle in several states, and this is the lowest that a search found in this cell. A run that starts from free atoms' orbitals, with high parallel spins, ends instead in another insulating state. That lies 5 meV per atom above the lowest state that a search of the orbitals finds, with both on a starting guess that a learned potential had relaxed and DFT hadn't."]}}